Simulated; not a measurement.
{"formula": "CaAlTaO5", "space_group": "P2_1/c", "property": "orbital make-up of the electronic states", "method": {"name": "r²SCAN, with Löwdin's projections of the states", "program": "our DFT code", "known_error": "In our tests on 61 crystals, our DFT code and VASP agreed within 0.05 eV on a centre and 1 point on a share nine times in ten, but another choice of orbitals often changes a share by 10 to 60% of itself, and typically moves a centre by 0.1 eV, or by 0.3 for an early metal's d and 0.7 for a metal's p."}, "notes": ["Our DFT code projects the states on free atoms' orbitals, made orthogonal by Löwdin's method, and our own script averages over energy, so counts and shares are approximate.", "A shell's centre is the mean energy of the middle 80% of its filled states, over all its element's atoms, and its marks are the means around their 10% and 90% points. Its count includes its share of the bonds, so a formally empty shell has one too.", "What a shell has below the lowest energy that is counted, as in the 2s bands of N, O and F, is left out, so its count can be short.", "Energies are from the valence-band top, and states are counted down to −12 eV. A shell may have gaps between its marks, so its centre is a mean and needn't be a level. Weight in a distant band can pull a mark far out, and the centre too.", "The shares of the highest filled and the lowest empty state are means over any states that are degenerate with them. Those within 0.3 eV can differ, since a flatter band nearby can outweigh that state.", "The rest of the states lies in shells that aren't named, such as most elements' outer s, or in no orbital, as between the atoms. Most metals' empty p shells aren't projected on, so their neighbours' counts and shares take in part of that weight.", "The empty d shell of Ca is projected on for the shares, and not for the counts.", "The d shell of Ca is wide enough to take in part of the neighbours' states, so its weight in the filled states can be too high.", "These states are calculated without spin–orbit coupling, which would split Ta 5d.", "The remaining notes are on the crystal's structure and ground state.", "In a wide-gap oxide of Ti, V, Nb, Ta, Mo or W, the gap in r²SCAN is typically 0 to 15% below the measured edge of absorption, by our tests."], "values": {"filled_shells": {"Al 3p": {"electrons_per_atom": 0.7, "centre_eV": -3.07, "lower_mark_eV": -4.4, "upper_mark_eV": -1.3}, "Ta 5d": {"electrons_per_atom": 2.3, "centre_eV": -3.57, "lower_mark_eV": -5.0, "upper_mark_eV": -1.8}, "O 2p": {"electrons_per_atom": 5.1, "centre_eV": -2.04, "lower_mark_eV": -4.3, "upper_mark_eV": -0.5}}, "shares_within_0.3_eV_of_the_valence_band_top_percent": {"O 2p": 96, "Ca 3d": 1, "Ta 5d": 1, "the rest": 2}, "shares_within_0.3_eV_of_the_conduction_band_bottom_percent": {"Ta 5d": 78, "O 2p": 14, "Ca 3d": 2, "Al 3p": 1, "the rest": 4}, "shares_of_the_highest_filled_state_percent": {"O 2p": 97, "Ca 3d": 1, "Ta 5d": 1, "the rest": 1}, "shares_of_the_lowest_empty_state_percent": {"Ta 5d": 76, "O 2p": 12, "Ca 3d": 3, "the rest": 8}}, "structure": {"cell": {"a": 6.72, "b": 8.938, "c": 7.65, "beta": 118.71}, "sites": [["Ca", "4e", 0.2484, 0.1675, 0.7486], ["Al", "4e", 0.2503, 0.6835, 0.25], ["Ta", "2a", 0, 0, 0], ["Ta", "2d", 0.5, 0, 0.5], ["O", "4e", 0.0092, 0.7039, 0.6127], ["O", "4e", 0.2209, 0.558, 0.4121], ["O", "4e", 0.2503, 0.0744, 0.2498], ["O", "4e", 0.2781, 0.5582, 0.0867], ["O", "4e", 0.4911, 0.7038, 0.8871]], "relaxed_in": "r²SCAN", "starting_structure": "a calculated one from the Materials Project"}, "ground_state": {"method": "r²SCAN", "program": "our DFT code", "energy_above_hull_meV_per_atom": 7, "magnetic_order": "none"}, "notes_on_the_results": {"notes": ["The remaining notes are on the crystal's structure and ground state.", "The crystal's structure is within 0.1 Å of space group C2/c."]}, "run_times": {"this_property": ["Our DFT code, r²SCAN single point with density of states, 2 runs (32 atoms, 48 k-points, 567-point k-mesh for the density of states): 48 to 62 s each on 16 vCPUs (AMD EPYC).", "Of these, the runs added for the analysis of the shells (methods run: r²SCAN) used 17 vCPU-minutes.", "Of these, the runs added for the analysis of the band edges (methods run: r²SCAN) used 13 vCPU-minutes.", "A calculation may also rest on runs that weren't added for it."]}}